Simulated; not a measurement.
{"material": "amorphous Ge₃₅Sb₃₄Te₃₁", "family": "selector and phase-change alloys", "design": {"base": "Sb", "second": "Te", "second_percent": 31, "third": "Ge", "third_percent": 35, "fourth": null, "fourth_percent": 0}, "nominal_atomic_percent": {"Ge": 35.0, "Sb": 34.0, "Te": 31.0}, "method": "A learned potential (a NEP) cooled 6 melts of about 100 atoms (starting temperature 1200 K) at 0.7 K/ps, under 0.3 GPa, and another, PET-MAD, annealed them. r²SCAN+rVV10 then relaxed each glass's atoms and volume at 0 K. The melts were cooled under a load, which was chosen to bring six trial glasses near their measured densities. So fast a quench leaves more disorder than a real glass has, and the composition may really crystallise or unmix. The cells were relaxed in r²SCAN+rVV10 at one k-point, without spin, first by VASP and then more tightly by our DFT code, which moved a cell's atoms by up to 0.14 Å. The density, the neighbours, the spectrum and HSE06's levels are our DFT code's, of the cells as it left them. The moduli, the formation energy and any dielectric constant are VASP's, of the cells as VASP had left them. A cell counts as relaxed if no force is over 0.15 eV/Å. A learned potential proposes how the ions follow a strain or a field, and directions in which it slides are pinned. That can leave one cell's modulus a fifth too high. The moduli are Voigt's averages, an upper bound. Neighbours are counted within 0.4 Å of the sum of their covalent radii but not across four-membered rings, and their means are over the atoms. The mean bond length averages each kind of bond's median. The formation energy is from the elements' crystals and molecules, whose runs had their own cutoff and k-meshes, with no correction. The electrons' responses are plain r²SCAN's. The spectrum is our DFT code's, of independent electrons on a 2×2×2 mesh, with the empty bands raised by HSE06's shift. Tauc's line is fitted where α is 100,000 to 400,000 per cm. The index is at 1550 nm, from that spectrum alone. The index leaves out the defects' absorption, below the Tauc gap or under 0.25 eV in r²SCAN. A nearly gapless cell's index can be a fifth from the others'. The gap between a cell's HSE06 levels is left out where its gap at Γ in r²SCAN+rVV10 is under 0.25 eV, as such a cell may have a lower state with spin. In plain r²SCAN the mean gap of the cells whose HSE06 gaps are given is 0.33 eV at Γ, but 0.06 eV on the spectrum's mesh, so a gap at Γ can overstate a cell's band gap.", "check_against_measurements": {"summary": "Against measurements on chalcogenide films and glasses, this method's mean error, and its root-mean-square error in a change, were: density 3% low and 4% (32 cases, and 1 with no value); Young's modulus 14% low and 20% (32 cases); index 7% high and 11% (18 cases); dielectric constant κ 4% high and 24% (8 cases, and 2 with no value); Tauc gap 22% low and 29% (27 cases). Over amorphous materials of all sorts, they were 1% high and 2% for 50 bond lengths, and 1% high and 13% for 53 coordination numbers. Between like materials the Tauc gap did no better than predicting no change. There were too few cases to judge dielectric constant κ. No formation energy or thermal conductivity was compared. The check didn't have our DFT code's relaxation, spectra and levels, so the errors with those are untested.", "properties": {"density": {"bar": "met", "least_change_taken_as_resolved": "10%"}, "Young's modulus": {"bar": "missed, with an error in a change of 20%, against a bar of 13% and 44% for predicting no change", "least_change_taken_as_resolved": "22%"}, "refractive index": {"bar": "missed, with an error in a change of 11%, against a bar of 3.5% and 22% for predicting no change", "least_change_taken_as_resolved": "13%"}, "mean bond length": {"bar": "missed, with an error in a change of 2.7% among films, against a bar of 2% and 22% for predicting no change", "least_change_taken_as_resolved": "4%"}, "mean coordination number": {"bar": "missed, with an error in a change of 13% (15% among films), against a bar of 10% and 69% for predicting no change", "least_change_taken_as_resolved": "17%"}}, "failed": {"Tauc gap, between like materials": "an error in a change of 29%, against a bar of 9% and 24% for predicting no change"}}, "density_g_per_cm3": {"mean": 5.733, "standard_error": 0.028, "cells": 6}, "youngs_modulus_gpa": null, "refractive_index": {"mean": 5.228, "standard_error": 0.075, "cells": 6}, "tauc_gap_ev": {"mean": 0.266, "standard_error": 0.048, "cells": 6}, "mean_coordination": {"mean": 3.133, "standard_error": 0.018, "cells": 6}, "mean_bond_length_angstrom": {"mean": 2.72, "standard_error": 0.004, "cells": 6}, "formation_energy_ev_per_atom": {"mean": 0.099, "standard_error": 0.002, "cells": 6}, "reuss_lower_bound_on_youngs_modulus_gpa": null, "neighbours": {"Ge": {"Ge": {"number": 1.476, "median_distance_angstrom": 2.488}, "Sb": {"number": 1.114, "median_distance_angstrom": 2.698}, "Te": {"number": 1.233, "median_distance_angstrom": 2.672}}, "Sb": {"Ge": {"number": 1.147, "median_distance_angstrom": 2.698}, "Sb": {"number": 1.275, "median_distance_angstrom": 2.915}, "Te": {"number": 0.789, "median_distance_angstrom": 2.892}}, "Te": {"Ge": {"number": 1.392, "median_distance_angstrom": 2.672}, "Sb": {"number": 0.866, "median_distance_angstrom": 2.892}}}, "spectrum": {"note": "Near and below the gap it includes the defect states that so fast a quench leaves. There one cell's transition can dominate, and so coarse a mesh can exaggerate it. Points that those lowest transitions dominate are left out.", "photon_energy_ev": [0.8, 1.3, 1.8, 2.3, 2.8, 3.3], "epsilon_2": [13.911, 17.137, 20.304, 20.878, 20.631, 18.531]}, "each_cells_hse06_gap_between_levels_at_gamma_ev": [null, 0.437, 0.621, 0.415, null, 0.419], "hse06_shift_of_the_spectrum_ev": 0.202, "each_cells_refractive_index": [5.464, 5.115, 5.096, 5.428, 5.04, 5.229], "notes_on_the_results": {"why_null": "Values of youngs_modulus_gpa and reuss_lower_bound_on_youngs_modulus_gpa that aren't known to be sound are left out.", "remarks": ["Cell 1 gave no response to a field. As VASP had left it, its gap in r²SCAN is under 0.25 eV, which is too narrow for a finite field.", "Cell 2 gave no response to a field. As VASP had left it, its gap in r²SCAN is under 0.25 eV, which is too narrow for a finite field.", "Cell 3 gave no response to a field. As VASP had left it, its gap in r²SCAN is under 0.25 eV on the spectrum's finer mesh, which is too narrow for a finite field, and its response is left out.", "Cell 4 gave no response to a field. As VASP had left it, its gap in r²SCAN is under 0.25 eV, which is too narrow for a finite field.", "HSE06's highest filled and lowest empty levels at Γ may be a defect's.", "HSE06's shift is how much further apart it puts the six levels on each side of the gap, on average, than r²SCAN does.", "Tauc's line is fitted to the cells' mean r²SCAN spectrum of independent electrons, raised by HSE06's shift, where α is 100,000 to 400,000 cm⁻¹.", "The cells that have a spectrum have a mean density of 5.733 g/cm³.", "These cells' mean spectrum absorbs at the index's wavelength (α is about 100,000 cm⁻¹), so that figure is the real part."]}, "run_times": ["melt and quench on a learned NEP in LAMMPS, and an anneal on PET-MAD-S 1.6, 6 runs (100 atoms): 1,434 to 1,526 s each on 4 vCPUs (AMD EPYC).", "r²SCAN+rVV10 relaxation in our DFT code, 6 runs (100 atoms): 77 to 95 s each on 8 vCPUs (AMD EPYC).", "r²SCAN optical spectrum and HSE06 levels in our DFT code, 6 runs (100 atoms): 121 to 386 s each on 16 vCPUs (AMD EPYC, Intel Xeon)."]}